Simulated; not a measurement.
{"formula": "Sr2CaWO6", "space_group": "P2_1/c", "property": "a U for most anions' p and metals' d shells, and the gap", "method": {"name": "ACBN0, starting from the crystal as relaxed in r²SCAN", "program": "Octopus 16.4; Quantum ESPRESSO 7.5", "run_in": "PBEsol+U by ACBN0", "as_run": ["Octopus calculated a U, less its J, for each shell below, from its own orbitals and occupations by ACBN0, self-consistently in PBEsol, without spin or spin–orbit coupling and with no atom moved."], "by_quantity": ["band gap: PBEsol with ACBN0's U's"], "in_general": "ACBN0 gives most anions' p shells and most metals' filled or filling d shells a U, from their Hartree–Fock energy, self-consistently in PBEsol without spin–orbit coupling. Its orbitals aren't orthogonalised, which can change gaps by 1 eV. A magnet starts from its ground state's order, and its orbitals' states aren't searched. On 67 crystals, four magnetic, our tests missed measured gaps by 0.5 eV on average, and by up to 2.4. Octopus calculates the U's and the bands, and Quantum ESPRESSO checks the gap with the same U's. Our own scripts read the gaps from them."}, "notes": ["Octopus calculated a U, less its J, for each shell below, from its own orbitals and occupations by ACBN0, self-consistently in PBEsol, without spin or spin–orbit coupling and with no atom moved.", "The band edges were sought on the k-mesh, and at the ground state's own edges and nearest valleys."], "structure": {"cell": {"a": 5.759, "b": 5.876, "c": 10.026, "beta": 125.22}, "sites": [["Sr", "4e", 0.2391, 0.0426, 0.7485], ["Ca", "2a", 0, 0, 0], ["W", "2d", 0.5, 0, 0.5], ["O", "4e", 0.1918, 0.1874, 0.4602], ["O", "4e", 0.2691, 0.7325, 0.4524], ["O", "4e", 0.3557, 0.0271, 0.2733]], "relaxed_in": "r²SCAN", "starting_structure": "a measured one from the Crystallography Open Database"}, "values": {"band_gap_by_ACBN0_in_eV": 4.34, "mean_U_of_the_most_electronegative_anion's_p_shell_by_ACBN0_in_eV": 8.0}, "notes_on_the_results": {"notes": ["Hubbard U: W 5d 0.69, O1 2p 8.00, O2 2p 8.00 and O3 2p 7.94 eV. No other shell gets one. A state counts towards a U by its share on that shell, so the U is smaller, often by half, where the shell's band mixes with another.", "Band gap: those U's give 4.34 eV (Quantum ESPRESSO, which checks it, gives 4.36 eV). It is indirect, and the least direct one is 4.44 eV. In plain PBEsol, on the same structure, the gap is 3.20 eV."]}, "run_times": {"this_calculation": ["Octopus, PBEsol ACBN0 self-consistent DFT+U ground state with a second run without U (20 atoms, 32 k-points, 34×36×48 real-space grid): 33 min on 16 vCPUs (AMD EPYC)."]}}